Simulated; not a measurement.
{"compound": "Fe(C19H33)(C5H5)", "formula": "C24H38Fe", "g_per_mol": 382.4, "ligands_with_charges_guessed_from_their_bond_lengths": {"C19H33": "CCCCCCCCCCCCCCc1ccc[cH-]1, bound by 5 C", "C5H5": "c1cc[cH-]c1, bound by 5 C"}, "crystal": "The start is a measured structure (at 198 K, Wedeking et al., 2006, doi:10.1021/la0531594; COD 4504828). As it's used here, it's in C2/c and is made of molecules, with 4 C24H38Fe in a primitive cell.", "method": "Plane-wave PAW DFT in VASP 6.6.1, at 520 eV, without spin–orbit coupling. rev-vdW-DF2 relaxed the crystal, with its cell and in its starting symmetry unless a mode at Γ proved clearly unstable, and the free molecule. r²SCAN-D4, r²SCAN+rVV10 and, in all but the dearest crystals, PBE0-D4 are single points on those structures. The compound is taken to stay this crystal and to evaporate whole: melting, other crystal forms, the loss of a ligand and decomposition weren't calculated, so a value doesn't show that it can be sublimed. Each molecule is in a cube that keeps it over 9 Å from its images, with a dipole correction. The crystal's k-mesh is 2×2×1 for its energies, in a primitive cell of 7.7×9.8×27.8 Å, and repeats over at least 10.5 Å for its relaxation. PBE0's exact exchange is cut off at 7 Å in both phases. No larger or smaller molecule was tried in the vapour. Its vibrations weren't calculated, so it has no vapour pressure, and the crystal's stability is untested.", "known_errors": ["In a check against measurements, rev-vdW-DF2 met our marks for enthalpies and temperatures, but missed our mark for changes between like compounds. They're mostly halides, carbonyls, cyclopentadienyls and β-diketonates, with no amide or alkoxide. Some vibrations, single points and gases' shapes were redone after its first scores.", "On 69 measured crystals the enthalpy's mean error was 13% in rev-vdW-DF2, 13% in r²SCAN-D4, 19% in r²SCAN+rVV10 and 11% in PBE0-D4, with biases of +8%, +3%, +17% and +3%. Part of that is the measurements', as two of one compound differ by 13% on average, in the 39 that have several. In rev-vdW-DF2 the change between 92 like pairs was off by 14 kJ/mol (81% of its mean size), with the right sign in 40 of the 53 changes of 10 kJ/mol or more.", "On 29, the kelvins at which a measured pressure is reached were off by 8%, 12%, 8% and 12%, in that order of methods, and the pressures by a mean 1.0, 1.6, 1.0 and 1.7 powers of ten. For the 16 metal-organics, hypothetical packings included, log10 of the calculated pressure over the measured one averaged +1.2, +1.9, +0.1 and +2.4, and 9 M(acac)3's entropies of sublimation were 12 to 20% too high, which r²SCAN+rVV10's high enthalpies offset.", "Hypothetical packings were off by 24% in 25 enthalpies and 15% in 6 temperatures, in rev-vdW-DF2. The worst temperature, ZrBr4's, was off by -44%.", "A second DFT program, our DFT code, repeated 44 early crystals' static energies on the same structures. It differed by a mean 1.5% in r²SCAN+rVV10, but was always lower in rev-vdW-DF2: by 4 to 7% for compounds with carbon, and by up to 18% for halides.", "In small crystals, 680 eV (six tested) or finer grids (five) moved the static energies by 0.6% at most. Another 3 Å on the least vacuum and the mesh's least repeat (eleven) moved them by up to 0.3%, or 2% in SbI3. A larger cell for the vibrations moved six crystals' entropies by up to 1.6%, and their lowest optical modes by up to 7%, but in 39 whose first cell had forces of over 0.04 eV/Å it moved the entropy by up to 6%, and in 17 of those a low mode by 10 to 58%. ", "For a random 30 early molecules of over 35 atoms, a longer search of the gas's shapes, from another seed, gained at most 0.6 kJ/mol (0.3% of the static energy). "], "spin": {"net_unpaired_electrons": "0", "about": "No other spin of the crystal's own molecule was calculated."}, "sublimation": [{"change": "Fe(C19H33)(C5H5), crystal → Fe(C19H33)(C5H5), gas", "static_energy_kJ_per_mol": {"rev-vdW-DF2": 188.3, "r²SCAN-D4": 164.7, "r²SCAN+rVV10": 191.6, "PBE0-D4": 156.2, "range": "35.4 kJ/mol, 20% of their mean size"}, "enthalpy_at_298_K_kJ_per_mol_guessed_as_2RT_less": {"rev-vdW-DF2": 183.3, "r²SCAN-D4": 159.7, "r²SCAN+rVV10": 186.6, "PBE0-D4": 151.2, "range": "35.4 kJ/mol, 21% of their mean size"}}], "parts_of_the_first_static_energy_kJ_per_mol": {"parting_the_rigid_molecules_in_rev-vdW-DF2": 190.5, "their_relaxing_in_the_gas_in_rev-vdW-DF2": -2.2, "the_D4_term_of_r²SCAN-D4": 108.3, "the_D4_term_of_PBE0-D4": 178.8}, "in_rev-vdW-DF2": {"mean_bonds_Å": {"measured": {"Fe–C": 2.045}, "relaxed_crystal": {"Fe–C": 2.036}, "gas": {"Fe–C": 2.034}}, "crystal": {"density_g_per_cm3": 1.251, "short_contacts_between_molecules_Å": {"C···H": 2.55, "H···H": 2.26, "C···C": 3.45, "Fe···C": 4.21}, "space_group": "C2/c", "hall_symbol": "-C 2yc", "cell_Å_and_degrees": [54.92, 7.663, 9.799, 90.0, 100.063, 90.0], "fractional_sites": "Fe 0.0477 0.2363 0.3609; C 0.3798 0.1471 0.2002; C 0.3636 0.1293 0.0573; C 0.3360 0.1478 0.0614; C 0.3195 0.1339 0.9190; C 0.2919 0.1465 0.9244; C 0.2754 0.1395 0.7817; C 0.2477 0.1426 0.7876; C 0.2312 0.1451 0.6447; C 0.2037 0.1371 0.6507; C 0.1870 0.1477 0.5085; C 0.1595 0.1316 0.5157; C 0.1425 0.1471 0.3752; C 0.1153 0.1225 0.3853; C 0.0978 0.1466 0.2470; C 0.0252 0.4269 0.4161; C 0.0324 0.3065 0.5279; C 0.0472 0.5009 0.3801; C 0.0589 0.3062 0.5616; C 0.0680 0.4272 0.4708; C 0.0280 0.1121 0.1934; C 0.0349 0.9929 0.3067; C 0.0503 0.1852 0.1602; C 0.0613 0.9924 0.3425; C 0.0710 0.1116 0.2519; H 0.3772 0.2756 0.2464; H 0.3996 0.1326 0.1959; H 0.3750 0.0469 0.2721; H 0.3690 0.2284 0.9860; H 0.3669 0.0012 0.0118; H 0.3326 0.2746 0.1092; H 0.3305 0.0465 0.1309; H 0.3245 0.2377 0.8504; H 0.3232 0.0088 0.8699; H 0.2882 0.2690 0.9773; H 0.2867 0.0393 0.9896; H 0.2799 0.2506 0.7183; H 0.2797 0.0202 0.7267; H 0.2430 0.0273 0.8461; H 0.2435 0.2579 0.8475; H 0.2362 0.0339 0.5825; H 0.2352 0.2643 0.5884; H 0.1996 0.0147 0.7027; H 0.1989 0.2444 0.7170; H 0.1923 0.0436 0.4407; H 0.1904 0.2726 0.4582; H 0.1562 0.0048 0.5635; H 0.1545 0.2328 0.5865; H 0.1452 0.2762 0.3291; H 0.1479 0.0493 0.3027; H 0.1101 0.2145 0.4622; H 0.1128 0.9905 0.4263; H 0.0996 0.2803 0.2073; H 0.1037 0.0576 0.1694; H 0.0063 0.4544 0.3661; H 0.0201 0.2257 0.5771; H 0.0480 0.5933 0.2966; H 0.0699 0.2243 0.6397; H 0.0874 0.4562 0.4692; H 0.0093 0.1453 0.1443; H 0.0223 0.9182 0.3592; H 0.0513 0.2846 0.0819; H 0.0720 0.9180 0.4270"}, "gas": {"Fe(C19H33)(C5H5)": {"search": "The learned potential OrbMol-v2 relaxed 56 shaken starts, with any groups turned, and no other isomer tried. DFT relaxed the shape that it has in the crystal's start, and the potential's lowest. They ended within 0.3 kJ/mol. One ring was then turned halfway to its next atom and it was relaxed again, which gained under 0.3 kJ/mol, if anything.", "ligand_atoms_at_bonding_distance": "Fe has 10 C", "dipole_D": 0.46, "structure_Å": "Fe 3.203 -3.607 -2.549; C -8.471 7.240 7.257; C -7.845 7.055 5.875; C -6.753 5.986 5.852; C -6.116 5.791 4.476; C -5.025 4.722 4.454; C -4.384 4.532 3.079; C -3.295 3.460 3.055; C -2.650 3.277 1.681; C -1.565 2.201 1.654; C -0.916 2.024 0.282; C 0.164 0.943 0.252; C 0.818 0.771 -1.119; C 1.887 -0.321 -1.148; C 2.545 -0.473 -2.521; C 2.785 -5.403 -1.686; C 1.894 -4.389 -1.203; C 2.638 -5.481 -3.110; C 1.195 -3.841 -2.329; C 1.655 -4.515 -3.507; C 4.937 -3.224 -3.535; C 5.146 -3.203 -2.117; C 3.948 -2.235 -3.846; C 4.287 -2.199 -1.560; C 3.537 -1.594 -2.627; H -8.929 6.302 7.613; H -9.254 8.013 7.249; H -7.713 7.539 7.998; H -8.630 6.787 5.145; H -7.420 8.014 5.529; H -7.177 5.024 6.199; H -5.967 6.252 6.585; H -6.902 5.526 3.744; H -5.691 6.753 4.132; H -5.450 3.759 4.795; H -4.240 4.985 5.188; H -5.169 4.272 2.343; H -3.957 5.495 2.740; H -2.512 3.719 3.793; H -3.723 2.497 3.389; H -2.218 4.240 1.349; H -3.433 3.024 0.941; H -0.784 2.451 2.397; H -1.999 1.237 1.980; H -0.477 2.987 -0.042; H -1.697 1.780 -0.463; H 0.943 1.184 1.000; H -0.276 -0.022 0.570; H 0.038 0.538 -1.869; H 1.266 1.733 -1.433; H 1.439 -1.286 -0.849; H 2.659 -0.092 -0.391; H 1.764 -0.612 -3.291; H 3.053 0.478 -2.777; H 3.471 -5.992 -1.081; H 1.785 -4.075 -0.167; H 3.193 -6.139 -3.775; H 0.458 -3.040 -2.299; H 1.333 -4.313 -4.526; H 5.422 -3.892 -4.244; H 5.818 -3.851 -1.559; H 3.548 -2.019 -4.836; H 4.197 -1.961 -0.503"}}}, "run_times": ["r²SCAN single point on a molecule, to choose its spin, in VASP (63 atoms): 139 s on 16 vCPUs (AMD EPYC).", "rev-vdW-DF2 relaxation of a crystal and its cell in VASP (252 atoms): 7,719 s on 32 vCPUs (Intel Xeon).", "single points on a crystal, up to r²SCAN+rVV10, in VASP (252 atoms): 1,313 s on 32 vCPUs (AMD EPYC).", "single points on a crystal, up to PBE0, in VASP (252 atoms): 15,691 s on 32 vCPUs (AMD EPYC).", "rev-vdW-DF2 single point on a molecule in its crystal's shape, in VASP (63 atoms): 258 s on 16 vCPUs (AMD EPYC).", "a search of a molecule's shapes, with the learned potential OrbMol-v2 (63 atoms): 410 s on 8 vCPUs (Intel Xeon).", "rev-vdW-DF2 relaxation of a molecule in VASP, 3 runs (63 atoms): 2,021 to 4,359 s each on 16 vCPUs (AMD EPYC).", "single points on a molecule, up to r²SCAN+rVV10, in VASP (63 atoms): 801 s on 16 vCPUs (AMD EPYC).", "single points on a molecule, up to PBE0, in VASP (63 atoms): 1,339 s on 16 vCPUs (Intel Xeon)."]}